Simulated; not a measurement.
{"what": "The least recoil energy that knocks InBr off a surface, as in sputtering and in the ion step of plasma atomic layer etching", "surface": "a rearranged form of amorphous InGaZnO₄ with OH, then modified (OH replaced by Br: 6 in the cell, or 5.2 per nm²)", "kick": "It's given to the group InBr, led by its In, with ligands that it shared with its neighbours, along the outward normal. All its atoms get the same velocity, whereas a real collision usually hits one. Of a recoil of the In alone, only 59% would be the motion of the group as a whole, so its threshold could be quite different.", "series": "Other records change the material, its ending, the modifier, its coverage, the kicked atoms or the angle.", "method": "Born–Oppenheimer molecular dynamics in plane-wave PAW DFT, with r²SCAN in VASP, a cutoff of 400 eV and no dipole correction. It has Γ alone, Gaussian smearing of 0.08 eV, whose free energy it follows, and the PAW files Br, Ga_d, H, In_d, O and Zn.", "search": "The kicked atoms are given one common velocity, and the rest start still, at 0 K. Velocity Verlet moves them on VASP's forces, with no thermostat and a time step that keeps each move under about 0.1 Å. As bonds stretch, the electrons are solved again from spin-polarised starts, and a lower state is taken. A trial near the threshold then goes back to about where that state became the lower. The energy that it still gains is added to the outward motion of the kicked atoms and their ligands. A trial ends once the leading atom has turned back, or has come clear, with whatever it carries, by 2.5 Å more than the covalent radii's sum and at least 4 Å, or by 0.8 Å less once it's over the whole slab and pulled by under 0.2 eV/Å. One that does neither in 1.6 ps or 700 steps, or that nears the slab's next image, counts as not leaving. One that is clear counts as leaving if it has energy to spare. That is its kinetic energy along the normal, less the binding that remains and the numerical drift of the total energy, of which a hot molecule, or one with atoms that weren't kicked, is charged only its rise's share. The binding comes from the slab and the fragment calculated apart, each neutral and as it stands. Kicks are tried until one that takes it off and one that doesn't lie within 6%. That assumes that a stronger kick never does less, which can fail where the atom runs into others or can take them with it.", "limits": "This is one site and one direction, and counts only the first flight. What leaves is taken to be neutral, and the electrons stay in their lowest state that was found. Their total spin is free to change, which a real flight may be too quick for, and would then cost more. There are no vibrations, which would spread the threshold, and no spin–orbit coupling, which would lower it for a heavy open-shell atom. It isn't the ion energy at which sputtering begins, since an ion passes on only part of its energy, and that has to be turned outwards.", "check_against_measurements": "Three thresholds in r²SCAN were checked against electron-beam damage. A threshold's largest part is the energy to free an atom, which was checked by 24 elements' cohesive energies, without zero-point or spin–orbit terms. In r²SCAN those are a mean of 0.36 eV (6%) off, and the differences between elements 0.51 eV (25%), of which 94% have the right sign. The three thresholds meet the marks that were set beforehand, and those differences miss theirs, of 20%. Neither check has a surface of this sort, so it's unchecked.", "slab": "Ga₁₂In₁₂Zn₁₂Br₆H₈O₄₉, over 116 Å². The slab was cut from a glass that the learned potential PET-MAD-S 1.6 quenched from the melt, and that r²SCAN+rVV10 relaxed to zero stress. Its lower part is held, and carries three split water molecules. That potential placed the water, and annealed the slab, and r²SCAN+rVV10 then chose among several forms. This is one patch of 1.2 nm² of one glass, whose sites differ from each other and from other patches'. All that, and any count in its name, describes the surface as it was first made. A further search with nothing added, on learned potentials and then in DFT, found a rearranged form, which is the start here. Its energy against the first, in eV a cell, is -0.44 in r²SCAN+rVV10, -0.20 in RPBE and -0.43 in rev-vdW-DF2. Back bonds broken: 3 Ga–O, 2 In–O and 1 Zn–O. New ones: 2 In–O, 1 Ga–O and 1 Zn–O. A real surface needn't have this form. The modified layer is the lowest, in r²SCAN+rVV10 in our DFT code, of those that learned potentials proposed after 6,276 trial structures. A plasma leaves a layer that is less ordered, and often thicker. Its lattice is r²SCAN+rVV10's, from our DFT code. Its free atoms were relaxed in r²SCAN in VASP, to a largest force of 0.03 eV/Å.", "threshold_in_r²SCAN": {"no_threshold": "The search was stopped unfinished, for want of computing time. A kick of 17.11 eV took the In off, as InBr₂. One of 14.44 eV didn't."}, "the_kicked_atoms": {"about": "In r²SCAN, before the kick. Bonds are judged by distance, up to 1.25 times the covalent radii's sum, but none is counted between a compound's cations, and only one for an H on a non-metal. Bader's charges scatter by about 0.1 e between like atoms.", "kicked_mass_Da": 194.7, "depth_of_the_In_under_the_highest_atom_Å": 1.7, "bonds_to_the_rest_Å": {"In–O": [2.08, 2.15, 2.18], "In–Br": [2.56], "Br–Ga": [2.68]}, "bonds_within_the_group_Å": {"In–Br": [2.56]}, "in_the_way": "Going straight, a kicked In would pass 2.12 Å from Br 93. They're 2.56 Å apart at rest, and their covalent radii sum to 2.62. That atom is carried off too.", "Bader_charges_e": {"the_kicked_In": 1.75, "the_whole_group": 1.24, "mean_of_the_atoms_that_hold_it": {"Br": -0.56, "Ga": 1.84, "O": -1.26}}, "the_slab's_gap_on_these_k_points_eV": 2.11}, "frozen_removal_energy": {"about": "The energy to take the kicked atoms far away with every atom frozen, theirs and the slab's, as single points on the r²SCAN structure. The slab and the free atoms are each neutral, and each the lowest that a few starting spins led to. The other methods start from r²SCAN's electronic states, and only rVV10 has long-range dispersion. Nothing relaxes, so it's more than a desorption energy.", "eV": {"r²SCAN": 7.61, "r²SCAN+rVV10": 8.02, "PBEsol": 7.25, "RPBE": 5.51, "HSE06": 7.57}, "the_methods": "agree that it costs energy", "spread_eV": 2.52, "spread_%_of_r²SCAN's": 33.1, "moments_in_r²SCAN_μB": {"free InBr": 0, "the slab that is left": 2.0}}, "trials_in_r²SCAN": [{"kick_eV": 10.95, "outcome": "the In turned back", "after_fs": 405, "steps_calculated": 270, "highest_rise_of_the_group's_centre_Å": 4.95, "drift_of_the_total_energy_%_of_the_kick": 4.1}, {"kick_eV": 13.69, "outcome": "the In was still attached when the time ran out", "after_fs": 661, "steps_calculated": 701, "highest_rise_of_the_group's_centre_Å": 6.17, "drift_of_the_total_energy_%_of_the_kick": 16.6}, {"kick_eV": 14.44, "outcome": "the In turned back", "after_fs": 752, "steps_calculated": 514, "highest_rise_of_the_group's_centre_Å": 6.77, "gained_by_changes_of_spin_state_eV": 0.01, "drift_of_the_total_energy_%_of_the_kick": 5.5}, {"kick_eV": 17.11, "outcome": "InBr₂ leaves", "after_fs": 207, "steps_calculated": 140, "highest_rise_of_the_group's_centre_Å": 5.8, "kinetic_energy_along_the_normal_eV": 5.35, "binding_that_remains_eV": 0.19, "spare_eV": 5.1, "gained_by_changes_of_spin_state_eV": 0.04, "drift_of_the_total_energy_%_of_the_kick": 0.8}], "the_slowest_flight_that_left": {"about": "In r²SCAN, after the kick of 17.11 eV. The rise, the kinetic energy and the pull are along the normal, for the centre of mass of the kicked atoms with any ligands that hung on them, less any that have broken away. Their moment is that within the PAW spheres, which hold only part of it.", "columns": ["fs", "rise_Å", "kinetic_energy_eV", "the_cell's_potential_energy_eV", "pull_back_eV_per_Å", "moment_μB"], "rows": [[13.3, 0.54, 15.63, 1.34, 4.26, 0.0], [26.8, 1.05, 13.44, 2.82, 3.86, 0.0], [40.3, 1.53, 11.78, 3.81, 3.22, 0.0], [55.3, 2.02, 10.2, 5.11, 3.21, 0.0], [71.8, 2.52, 8.6, 6.4, 3.02, 0.0], [89.8, 3.03, 7.35, 7.45, 1.92, 0.21], [107.8, 3.5, 6.63, 7.68, 1.25, 0.34], [128.8, 4.03, 6.07, 8.03, 0.93, 0.36], [149.8, 4.53, 5.62, 8.41, 0.93, 0.36], [170.8, 5.02, 5.15, 8.74, 0.99, 0.36], [193.3, 5.51, 4.66, 8.39, 1.05, 0.37]], "hardest_pull_eV_per_Å": 4.43, "at_a_rise_of_Å": 0.71, "as_InBr₂_comes_clear": {"angle_from_the_normal_deg": 7, "kinetic_energy_of_its_sideways_motion_eV": 0.08, "kinetic_energy_of_its_rotation_and_vibration_eV": 1.41, "kinetic_energy_of_the_slab_eV": 1.73, "largest_move_of_an_atom_of_the_slab_Å": 3.59}}, "tests_of_the_method": {"The frozen removal energy in r²SCAN on a shifted 2×2 mesh": {"eV": 7.63, "difference_eV": 0.02, "difference_%": 0.2}}, "structure": {"about": "In Å, with atoms counted from 0.", "cell": [[10.829, 0.0, 0.0], [0.318, 10.751, 0.0], [0.0, 0.0, 25.9]], "symbols": ["O", "O", "Zn", "Zn", "O", "In", "In", "O", "O", "O", "Zn", "O", "O", "In", "Ga", "Ga", "O", "O", "O", "O", "O", "Zn", "O", "In", "In", "O", "O", "O", "O", "In", "O", "In", "Zn", "O", "Ga", "Zn", "In", "O", "Zn", "O", "O", "H", "H", "O", "H", "H", "O", "H", "H", "In", "O", "O", "O", "O", "Ga", "O", "O", "Zn", "O", "O", "Ga", "O", "O", "O", "O", "Ga", "Ga", "In", "Zn", "Zn", "In", "In", "Ga", "O", "O", "O", "Ga", "O", "O", "Zn", "O", "Zn", "O", "O", "O", "O", "Ga", "Ga", "Ga", "O", "Br", "Br", "H", "Br", "Br", "Br", "Br", "O", "H"], "positions": [[8.868, 9.608, 3.05], [4.489, 2.702, 5.114], [3.717, 7.121, 3.902], [6.086, 3.032, 4.03], [6.423, 4.947, 3.963], [3.377, 4.463, 5.578], [2.622, 1.39, 5.402], [1.716, 3.176, 5.243], [3.888, 10.652, 4.162], [0.259, 7.92, 5.051], [0.766, 6.134, 4.088], [2.601, 5.678, 4.016], [10.501, 5.272, 5.447], [7.698, 0.346, 4.124], [4.83, 9.322, 5.173], [9.493, 8.29, 4.071], [5.386, 7.717, 4.442], [3.435, 8.628, 6.243], [8.09, 4.944, 6.619], [6.345, 10.305, 5.376], [8.415, 7.617, 5.45], [1.709, 9.127, 5.236], [9.246, 10.39, 5.787], [6.727, 6.307, 5.645], [10.23, 7.105, 6.838], [7.258, 2.042, 5.269], [2.184, 5.177, 7.183], [3.678, 0.929, 7.12], [9.913, 2.411, 6.734], [0.573, 3.853, 6.89], [4.987, 5.459, 6.582], [7.68, 9.351, 6.783], [4.381, 7.154, 7.381], [0.994, 0.127, 5.881], [10.218, 0.599, 6.681], [8.079, 2.971, 6.749], [5.629, 1.426, 6.6], [6.286, 7.765, 7.385], [2.419, 8.978, 7.968], [6.467, 2.804, 7.964], [10.09, 6.826, 2.95], [9.985, 6.903, 2.0], [9.552, 5.044, 5.396], [6.706, 1.677, 2.732], [6.159, 1.301, 2.038], [6.772, 5.285, 3.134], [2.513, 8.651, 3.381], [1.832, 8.44, 2.737], [3.297, 10.146, 3.561], [2.354, 5.442, 9.304], [0.572, 8.509, 7.877], [3.279, 7.326, 8.904], [10.348, 5.529, 8.211], [7.136, 5.713, 9.207], [10.276, 9.313, 9.109], [8.791, 8.311, 8.422], [6.613, 0.101, 7.956], [5.669, 4.582, 8.291], [3.008, 10.136, 9.38], [1.54, 2.425, 8.27], [2.932, 1.244, 8.89], [10.012, 0.319, 8.524], [4.284, 4.629, 9.681], [4.463, 1.696, 9.901], [8.946, 3.264, 9.207], [8.623, 4.942, 8.449], [7.158, 7.571, 9.209], [6.559, 1.264, 9.595], [4.08, 8.584, 10.133], [9.225, 0.286, 11.858], [1.814, 2.673, 12.294], [10.746, 2.057, 9.551], [4.806, 3.294, 10.805], [8.115, 7.795, 11.138], [1.639, 1.391, 10.664], [10.282, 6.72, 12.82], [8.423, 3.332, 11.029], [7.56, -0.005, 10.925], [1.341, 4.201, 10.851], [10.887, 8.375, 12.252], [9.724, 2.085, 11.47], [1.96, 10.285, 11.123], [6.634, 2.915, 11.042], [5.939, 8.68, 10.107], [9.138, 4.973, 11.371], [10.839, 9.686, 10.851], [8.483, 6.453, 12.334], [7.002, 9.248, 11.533], [0.157, 5.391, 11.66], [0.68, 6.644, 10.265], [0.637, 4.175, 13.995], [13.57, 8.137, 12.231], [10.896, 6.398, 9.523], [2.199, 0.584, 13.726], [5.958, 9.584, 13.527], [6.836, 5.735, 13.741], [9.841, 9.917, 13.936], [3.884, 3.358, 12.416], [4.366, 2.938, 13.144]], "held_atoms": [0, 1, 2, 3, 4, 5, 6, 7, 8, 9, 10, 11, 12, 13, 14, 15, 16, 17, 18, 19, 20, 21, 22, 23, 24, 25, 26, 27, 28, 29, 30, 31, 32, 33, 34, 35, 36, 37, 38, 39, 40, 41, 42, 43, 44, 45, 46, 47, 48], "kicked_atoms": [70, 90], "direction_of_the_kick": [0, 0, 1], "moves_of_over_0.2_Å_by_the_end_of_the_trial_at_17.11_eV": {"In 49": [0.35, -0.3, -0.13], "Zn 57": [0.08, -0.16, 0.3], "O 59": [-0.17, 0.1, 0.07], "O 62": [0.11, -0.26, 0.24], "O 64": [0.07, 0.09, 0.17], "In 70": [0.01, 0.61, 5.36], "Ga 72": [0.0, -0.27, 0.41], "O 74": [0.13, 0.0, -0.19], "O 78": [-0.95, 0.14, 3.46], "Zn 79": [-0.01, 0.09, 0.21], "O 84": [0.02, -0.25, 0.48], "Ga 88": [-0.07, -0.5, 0.93], "O 89": [0.28, -2.09, 0.62], "Br 90": [0.91, -0.69, 6.42], "Br 91": [-0.13, 0.27, 0.07], "H 92": [0.2, -1.49, 0.76], "Br 93": [0.02, 0.62, 1.72], "Br 95": [0.07, 0.06, 0.18], "O 97": [0.16, 0.01, 0.4], "H 98": [0.17, 1.09, 0.18]}}, "run_times": ["r²SCAN relaxation in VASP (99 atoms): 1,965 s on 16 vCPUs (Intel Xeon).", "single point in VASP (r²SCAN), 5 runs (96 to 99 atoms): 214 to 1,475 s each on 16 vCPUs (AMD EPYC, Intel Xeon).", "single points of a free atom or molecule in VASP, in several spin states (r²SCAN), 2 runs (2 to 3 atoms): 63 to 170 s each on 16 vCPUs (AMD EPYC).", "a leg of a r²SCAN trajectory in VASP, 38 runs (99 atoms): 1,796 to 5,137 s each on 16 vCPUs (AMD EPYC, Intel Xeon).", "single points in VASP (r²SCAN, r²SCAN+rVV10, PBEsol, RPBE), 2 runs (97 to 99 atoms): 689 to 1,232 s each on 16 vCPUs (AMD EPYC).", "single points of a free atom or molecule in VASP, in several spin states (r²SCAN, r²SCAN+rVV10, PBEsol, RPBE) (2 atoms): 103 s on 16 vCPUs (Intel Xeon).", "r²SCAN single point in VASP, with Bader's charges by critic2 (99 atoms): 347 s on 16 vCPUs (AMD EPYC).", "single points in VASP (r²SCAN, HSE06), 2 runs (97 to 99 atoms): 852 to 2,919 s each on 16 vCPUs (Intel Xeon).", "single points of a free atom or molecule in VASP, in several spin states (r²SCAN, HSE06) (2 atoms): 74 s on 16 vCPUs (Intel Xeon)."]}